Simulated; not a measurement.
{"material": "MgNi2Sn", "structure_type": "space group Fm-3m", "space_group": "Fm-3m (225)", "method": "Plane-wave PAW DFT, on a perfect, fully ordered crystal. r²SCAN, PBEsol and RPBE each relaxed it at 0 K within its space group, and searched its primitive cell for a lower electronic or magnetic state. Each keeps its own lattice. The main method is r²SCAN, whose lattice and moments any further method takes, with no such search. Spin–orbit coupling is left out unless it's named. The linearised Boltzmann equation was solved with harmonic phonons and their couplings from density-functional perturbation theory. It leaves out thermal expansion, anharmonicity, defects, and scattering by other electrons or by spins. A mean resistivity is that of the mean conductivity. A mean free path is the Fermi surface's ρλ over the resistivity, unless it's weighted by the current.", "lab_check": "This method missed its lab check. At room temperature the main method differed from the measured phonon-limited resistivities of 10 compounds by a factor of 1.6 on average (7 too low). Studies of one compound can differ by 70%. It differed from 16 less certain values, most of which include defects' resistance, by a factor of 1.9 on average (15 too low).", "conventional_cell_by_method": {"r²SCAN": {"a_A": 6.11}, "PBEsol": {"a_A": 6.0919}, "RPBE": {"a_A": 6.2429}}, "primitive_cell_in_r²SCAN": {"vectors_A": [[0.0, 3.055, 3.055], [3.055, 0.0, 3.055], [3.055, 3.055, 0.0]], "fractional_sites": [["Mg", 0.0, 0.0, 0.0], ["Ni", 0.25, 0.25, 0.25], ["Ni", 0.75, 0.75, 0.75], ["Sn", 0.5, 0.5, 0.5]]}, "by_method": {"r²SCAN": {"resistivity_uohm_cm": {"295 K": 8.48, "373 K": 10.8, "673 K": 19.7}, "at_295_K": {"mean_free_path_nm": 9.68, "current_weighted_mean_free_path_nm": 13.5}, "on_the_0_K_Fermi_surface": {"electron_phonon_coupling": 0.336, "transport_coupling": 0.381, "log_mean_phonon_meV": 12.9, "squared_plasma_energy_eV2": 42.7}}, "PBEsol": {"resistivity_uohm_cm": {"295 K": 8.11, "373 K": 10.4, "673 K": 18.9}, "at_295_K": {"mean_free_path_nm": 10.0, "current_weighted_mean_free_path_nm": 13.7}, "on_the_0_K_Fermi_surface": {"electron_phonon_coupling": 0.316, "transport_coupling": 0.357, "log_mean_phonon_meV": 12.9, "squared_plasma_energy_eV2": 42.1}}, "RPBE": {"resistivity_uohm_cm": {"295 K": 9.72, "373 K": 12.4, "673 K": 22.5}, "at_295_K": {"mean_free_path_nm": 8.74, "current_weighted_mean_free_path_nm": 12.0}, "on_the_0_K_Fermi_surface": {"electron_phonon_coupling": 0.339, "transport_coupling": 0.379, "log_mean_phonon_meV": 11.7, "squared_plasma_energy_eV2": 38.0}}, "r²SCAN with spin–orbit coupling": {"resistivity_uohm_cm": {"295 K": 8.68, "373 K": 11.1, "673 K": 20.2}, "at_295_K": {"mean_free_path_nm": 9.49, "current_weighted_mean_free_path_nm": 13.2}, "on_the_0_K_Fermi_surface": {"electron_phonon_coupling": 0.337, "transport_coupling": 0.384, "log_mean_phonon_meV": 12.9, "squared_plasma_energy_eV2": 42.1}}}, "mean_resistivity_at_295_K": {"range_across_methods_as_percent_of_their_mean": 18.0, "over_copper's_in_the_same_functional": {"r²SCAN": 5.11, "PBEsol": 5.0, "RPBE": 5.21, "r²SCAN with spin–orbit coupling": 5.23}}, "convergence_in_r²SCAN_at_295_K": {"meshes": {"electrons": [16, 16, 16], "phonons": [4, 4, 4], "scattering": [16, 16, 16]}, "compared_with": "only a scattering mesh of half the divisions", "largest_change_of_the_resistivity_along_an_axis_percent": -1.1}, "run_times": ["r²SCAN relaxation of the crystal, with a search for lower electronic states, in the DFT code (4 atoms): 48 s on 32 vCPUs (Intel Xeon).", "PBEsol relaxation of the crystal, with a search for lower electronic states, in the DFT code (4 atoms): 36 s on 32 vCPUs (Intel Xeon).", "RPBE relaxation of the crystal, with a search for lower electronic states, in the DFT code (4 atoms): 56 s on 32 vCPUs (Intel Xeon).", "r²SCAN phonons and phonon-limited resistivity, in the DFT code (4 atoms): 341 s on 32 vCPUs (AMD EPYC).", "PBEsol phonons and phonon-limited resistivity, in the DFT code (4 atoms): 55 s on one H100.", "RPBE phonons and phonon-limited resistivity, in the DFT code (4 atoms): 38 s on one H100.", "r²SCAN with spin–orbit coupling phonons and phonon-limited resistivity, in the DFT code (4 atoms): 83 s on one H100.", "r²SCAN phonons and phonon-limited resistivity, in the DFT code (4 atoms): 43 s on one H100.", "PBEsol phonons and phonon-limited resistivity, in the DFT code (4 atoms): 375 s on 32 vCPUs (AMD EPYC 9755).", "RPBE phonons and phonon-limited resistivity, in the DFT code (4 atoms): 224 s on 32 vCPUs (AMD EPYC).", "r²SCAN with spin–orbit coupling phonons and phonon-limited resistivity, in the DFT code (4 atoms): 2,879 s on 32 vCPUs (AMD EPYC 9755)."]}